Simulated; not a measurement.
{"formula": "RuSe2", "space_group": "Pnnm", "property": "refractive index and optical absorption", "method": {"name": "r²SCAN by independent particles, moved to HSE06's gap, without excitons, local fields, phonons or spin–orbit coupling", "program": "dft", "known_error": "In our tests on 54 crystals with direct gaps over 1.2 eV, it missed the refractive index measured below the gap by 3% on average, while Abbe numbers were about a quarter too high, and absorption near the edge was often only half the measured."}, "notes": ["The onsets share the error of HSE06's gap. In our tests on 13 compounds of Ru, Rh or Os without moments, to which it gave under 2.3 eV, HSE06's gap was always wider than the measured one, by 0.35 eV on average.", "Coordinates of k are in the reciprocal axes of the conventional cell."], "caution": "Some of these results are doubtful; see the notes after them.", "values": {"refractive_index_at_long_wavelengths": 3.82, "electronic_permittivity": 14.6, "refractive_index_at_589_nm": 5.2, "refractive_index_at_589_nm_by_polarisation": {"along a": 5.75, "along b": 5.04, "along c": 4.76}, "birefringence_at_long_wavelengths": 0.348, "birefringence_at_589_nm": 0.993, "abbe_number": null, "onset_of_direct_absorption_at_1_per_μm_eV": 1.99, "onset_above_band_gap_eV": 0.61, "onset_of_direct_absorption_at_10_per_μm_eV": 2.13, "direct_absorption_at_589_nm_per_μm": 6.7, "efficiency_of_an_ideal_solar_cell_0.5_μm_thick_by_direct_absorption_percent": 14.3}, "structure": {"cell": {"a": 4.901, "b": 5.984, "c": 3.762}, "sites": [["Ru", "2a", 0, 0, 0], ["Se", "4g", 0.2091, 0.374, 0]], "relaxed_in": "r²SCAN", "starting_structure": "a calculated one from the Alexandria database"}, "ground_state": {"method": "r²SCAN", "program": "dft", "energy_above_hull_meV_per_atom": 13, "magnetic_order": "none"}, "notes_on_the_results": {"notes": ["Every transition is moved up by 0.64 eV, which makes the least direct gap 1.98 eV, as in HSE06. The band gap in HSE06 is 1.38 eV, and without phonons nothing is absorbed between the two.", "The transition across r²SCAN's least direct gap, at a point near k = (0.44, 0.03, 0.16), is weak: its Kane energy 2|p|²/m is 0.60 eV, as a mean over polarisations (1.8 along a, 0.00 along b and 0.02 along c). The first transition at that point whose mean Kane energy is 1 eV or more lies 1.10 eV higher.", "Some polarisation reaches 1 per μm at 1.98 eV, and at 2.09 eV all of them do, a spread of 0.11 eV. By axis, it is first reached at 1.98 eV along a, 2.09 eV along b and 2.06 eV along c.", "Up to 9 eV, the mean ε₂, smoothed by 0.1 eV, has peaks of 26 at 3.2 eV and 22 at 3.9 eV.", "Light of 589 nm lies above the direct gap, so the index there is the real part of a complex one, which we haven't tested and which can change fast with the wavelength. The mean index rises by 0.0535 from 656 to 486 nm, for an Abbe number of 78.9, which doesn't count, since the crystal absorbs at or near those wavelengths.", "Sunlight (AM1.5G) offers 33.8 mA/cm² above the band gap of 1.38 eV, of which a film 500 nm thick on a mirror, with no reflection at its front, absorbs 14.7 by direct transitions. With only the radiative loss of a perfect absorber with that gap, a film's efficiency would be 14.3%. With so indirect a gap a real film also absorbs with a phonon's help, as silicon does, and could be far more efficient.", "The remaining notes are on the crystal's structure and ground state.", "The crystal lies 13 meV per atom above another structure of this formula, a measured one (COD 9014395) in space group Pa-3.", "At its size, the gap in r²SCAN is typically 20 to 40% too narrow, by our tests, and can be under half the real one."]}, "run_times": {"this_property": ["HSE06 single point with band energies (6 atoms, 180 k-points, bands at 12 k-points): 24 s on 16 vCPUs (AMD EPYC).", "r²SCAN single point with independent-particle optics, 2 runs (6 atoms, 280 k-points): 13 s (1 k-point for the optics, 19 empty bands) and 5.2 min (33 empty bands, k·p interpolation between the k-points) on 4 vCPUs (AMD EPYC).", "Together these used 28 vCPU-minutes."]}}